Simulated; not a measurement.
{"series": "Core levels after a step on α-cristobalite SiO₂(101) with 4.9 single silanols per nm²: first MMe₃ binds at O–H and loses Me as CH₄; and in this step H₂O replaces the grafted group's Me with OH, releasing CH₄", "what_changes": "the central atom M", "about": "These values are gathered from the members' own records, and the series may have further members that aren't given here. A pair of members is compared in the methods that have both. The methods disagree on it if two put it in opposite orders, each by more than any stated margin, and it's otherwise too close to tell if one is within that margin. Signs are counted likewise. A percentage is null where the mean size is within the margin. Agreement between methods doesn't show that they're right.", "quantities": [{"quantity": "O 1s binding energy from the clean face's vacuum level, in eV", "methods_and_checks": ["Plane-wave PAW DFT in VASP 6.6.1, as the difference of total energies with and without a core hole, corrected on a surface for the hole's periodic images. Each functional takes the same structure, which r²SCAN+rVV10 in our DFT code relaxed, mostly from a learned potential's proposal. Each element's binding energies are tied to one measured line, so the functionals' agreement on their size shows little, and it's their changes between members that test them. The runs have a frozen core, and on our test molecules r²SCAN's 2p shifts of Al, Si, P and S were on average 6 to 7% larger than all-electron PySCF's, by up to 0.6 eV, and some metals' were off by as large a share or more. A small shift whose initial- and final-state parts nearly cancel can be off by a larger one. A member with unlike atoms of an element gives the sort that its note names. Unless the quantity names an element, that atom can be of another element from one member to the next, as the one that binds comes first. Outside metals each face has its own zero, its vacuum level, so a change of binding energy between faces includes that of their potentials, and spectra wouldn't show it as it stands. Members can differ in their site and coverage, and their own records have the known errors."], "members": [{"member": "Al", "note": "1s of O in CH4AlO, bonded to H and Al; its sort is unchecked against measurements", "r²SCAN": 537.72, "HSE06": 537.66, "PBEsol": 537.74}, {"member": "Ga", "note": "1s of O in CH4GaO, bonded to H and Ga; its sort is unchecked against measurements", "r²SCAN": 537.7, "HSE06": 537.67, "PBEsol": 537.75}, {"member": "In", "note": "1s of O in CH4InO, bonded to H and In; its sort is unchecked against measurements", "r²SCAN": 537.38, "HSE06": 537.34, "PBEsol": 537.43}], "agreement": {"margin": 0.1, "all methods": {"on_each_member's_sign": {"agree": 3, "disagree": 0}, "on_each_pair's_order": {"agree": 2, "disagree": 0, "too_close_to_tell": 1}}, "HSE06 against r²SCAN": {"on_each_member's_sign": {"agree": 3, "disagree": 0}, "on_each_pair's_order": {"agree": 2, "disagree": 0, "too_close_to_tell": 1}, "mean_difference": -0.0433, "mean_absolute_difference_as_percent_of_the_mean_size": 0.0, "mean_absolute_difference_in_changes_between_members_as_percent_of_their_mean_size": 8.8}, "PBEsol against r²SCAN": {"on_each_member's_sign": {"agree": 3, "disagree": 0}, "on_each_pair's_order": {"agree": 2, "disagree": 0, "too_close_to_tell": 1}, "mean_difference": 0.04, "mean_absolute_difference_as_percent_of_the_mean_size": 0.0, "mean_absolute_difference_in_changes_between_members_as_percent_of_their_mean_size": 8.8}}}, {"quantity": "C 1s binding energy from the clean face's vacuum level, in eV", "methods_and_checks": ["Plane-wave PAW DFT in VASP 6.6.1, as the difference of total energies with and without a core hole, corrected on a surface for the hole's periodic images. Each functional takes the same structure, which r²SCAN+rVV10 in our DFT code relaxed, mostly from a learned potential's proposal. Each element's binding energies are tied to one measured line, so the functionals' agreement on their size shows little, and it's their changes between members that test them. The runs have a frozen core, and on our test molecules r²SCAN's 2p shifts of Al, Si, P and S were on average 6 to 7% larger than all-electron PySCF's, by up to 0.6 eV, and some metals' were off by as large a share or more. A small shift whose initial- and final-state parts nearly cancel can be off by a larger one. A member with unlike atoms of an element gives the sort that its note names. Unless the quantity names an element, that atom can be of another element from one member to the next, as the one that binds comes first. Outside metals each face has its own zero, its vacuum level, so a change of binding energy between faces includes that of their potentials, and spectra wouldn't show it as it stands. Members can differ in their site and coverage, and their own records have the known errors."], "members": [{"member": "Al", "note": "1s of C in CH4AlO, bonded to 3 H and Al; its sort is unchecked against measurements", "r²SCAN": 289.11, "HSE06": 289.16, "PBEsol": 289.21}, {"member": "Ga", "note": "1s of C in CH4GaO, bonded to 3 H and Ga; its sort is unchecked against measurements", "r²SCAN": 290.01, "HSE06": 290.04, "PBEsol": 290.08}, {"member": "In", "note": "1s of C in CH4InO, bonded to 3 H and In; its sort is unchecked against measurements", "r²SCAN": 290.17, "HSE06": 290.23, "PBEsol": 290.26}], "agreement": {"margin": 0.1, "all methods": {"on_each_member's_sign": {"agree": 3, "disagree": 0}, "on_each_pair's_order": {"agree": 3, "disagree": 0}}, "HSE06 against r²SCAN": {"on_each_member's_sign": {"agree": 3, "disagree": 0}, "on_each_pair's_order": {"agree": 3, "disagree": 0}, "mean_difference": 0.0467, "mean_absolute_difference_as_percent_of_the_mean_size": 0.0, "mean_absolute_difference_in_changes_between_members_as_percent_of_their_mean_size": 2.8}, "PBEsol against r²SCAN": {"on_each_member's_sign": {"agree": 3, "disagree": 0}, "on_each_pair's_order": {"agree": 3, "disagree": 0}, "mean_difference": 0.0867, "mean_absolute_difference_as_percent_of_the_mean_size": 0.0, "mean_absolute_difference_in_changes_between_members_as_percent_of_their_mean_size": 2.8}}}, {"quantity": "shift from the substrate's own line, of a surface atom that the species has changed, in eV", "methods_and_checks": ["Plane-wave PAW DFT in VASP 6.6.1, as the difference of total energies with and without a core hole, corrected on a surface for the hole's periodic images. Each functional takes the same structure, which r²SCAN+rVV10 in our DFT code relaxed, mostly from a learned potential's proposal. Each element's binding energies are tied to one measured line, so the functionals' agreement on their size shows little, and it's their changes between members that test them. The runs have a frozen core, and on our test molecules r²SCAN's 2p shifts of Al, Si, P and S were on average 6 to 7% larger than all-electron PySCF's, by up to 0.6 eV, and some metals' were off by as large a share or more. A small shift whose initial- and final-state parts nearly cancel can be off by a larger one. A member with unlike atoms of an element gives the sort that its note names. Unless the quantity names an element, that atom can be of another element from one member to the next, as the one that binds comes first. Outside metals each face has its own zero, its vacuum level, so a change of binding energy between faces includes that of their potentials, and spectra wouldn't show it as it stands. Members can differ in their site and coverage, and their own records have the known errors."], "members": [{"member": "Al", "note": "1s of surface O bonded to Si, and to Al of the species; its sort is unchecked against measurements", "r²SCAN": -1.18, "HSE06": -1.21, "PBEsol": -1.13}, {"member": "Ga", "note": "1s of surface O bonded to Si, and to Ga of the species; its sort is unchecked against measurements", "r²SCAN": -1.27, "HSE06": -1.28, "PBEsol": -1.19}, {"member": "In", "note": "1s of surface O bonded to Si, and to In of the species; its sort is unchecked against measurements", "r²SCAN": -1.65, "HSE06": -1.67, "PBEsol": -1.56}], "agreement": {"margin": 0.1, "all methods": {"on_each_member's_sign": {"agree": 3, "disagree": 0}, "on_each_pair's_order": {"agree": 2, "disagree": 0, "too_close_to_tell": 1}}, "HSE06 against r²SCAN": {"on_each_member's_sign": {"agree": 3, "disagree": 0}, "on_each_pair's_order": {"agree": 2, "disagree": 0, "too_close_to_tell": 1}, "mean_difference": -0.02, "mean_absolute_difference_as_percent_of_the_mean_size": 1.5, "mean_absolute_difference_in_changes_between_members_as_percent_of_their_mean_size": 4.3}, "PBEsol against r²SCAN": {"on_each_member's_sign": {"agree": 3, "disagree": 0}, "on_each_pair's_order": {"agree": 2, "disagree": 0, "too_close_to_tell": 1}, "mean_difference": 0.0733, "mean_absolute_difference_as_percent_of_the_mean_size": 5.4, "mean_absolute_difference_in_changes_between_members_as_percent_of_their_mean_size": 8.5}}}]}